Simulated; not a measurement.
{"material": "amorphous SiO₂/largely crystalline HfO₂ with an oxide layer of Mg, at 10.9×10¹⁴ cations/cm²", "family": "thinner and thicker dipole layers between amorphous silica and largely crystalline hafnia", "design": {"dopant": "Mg", "codopant": null, "share": 50, "cations": 12}, "added_cations_1e14_per_cm2": {"Mg": 10.88}, "method": "Learned potentials made this structure. NEP89 quenched the two films, and PET-MAD relaxed them, and then, with every mass set to 25 u, melted the middle of the stack at 5000 K, held it at 3200 K for 4.5 ps, cooled it to 1400 K in 9 ps and then to 100 K, and relaxed it. r²SCAN at 500 eV (PAW, Γ point, dipole correction) then relaxed it for up to 12 steps, towards 0.12 eV/Å. Atoms tagged 0 stayed where the potentials put them, and those tagged 2 moved as one body. The undoped stacks' and crystalline oxides' values were calculated beforehand in the DFT code, with the same PAW files. A threshold shift is the vacuum step of a blank, which is the same stack with a layer of HfO₂, less this stack's. The blank's layer has as many cations as this one. What HSE06 adds to the blank is taken from a blank with eight. No cell was tested for whether bonds still join the silica to the hafnia.", "check_against_measurements": "At this dose the method failed its check. With La, Al and Y, mean shifts from the blank were 0.37 V off, where predicting no shift gives 0.29, though the three came out in the measured order. From the stack with no layer, which wasn't the check's zero, they were 0.20 V off. The measured values were interpolated or scaled from other doses, and the other elements and quantities are unchecked at this one. Measured with Mg alone, in other stacks: −0.2 V (Ritzenthaler et al., ICICDT 2015) and −0.5 V (Sato et al., VLSI Symposium 2008), both at unknown doses.", "limits": "There is no silicon channel, gate metal or fixed charge, and the layer was put at the interface by hand. The potentials have no explicit long-range electrostatics. PET-MAD's energies favour large dipoles more than r²SCAN's do, so it probably exaggerates differences between layers. The slab's free faces can set its gap. The melt's height is fixed by an assumed volume for each oxide, which the added thickness mostly repeats.", "note": "This is one small glass. Its step scatters from glass to glass by 0.6 to 1.2 V, depending on the layer, so only the mean of many is a prediction. A state's shares are as the DFT code divides it among the atoms, and another division would give other shares.", "zero_of_the_shifts": "The blank only adds HfO₂ to HfO₂, which should shift nothing, yet its vacuum step lies 0.41 ± 0.05 V from that of the stack with no layer, for an unknown cause. So the zero of these shifts is unsure by about that much, and those from the blank were mostly more negative than the measured ones.", "threshold_shift_of_all_cells_V": {"mean": -0.498, "standard_error": 0.091, "cells": 128, "mean_from_the_stack_with_no_layer": -0.088}, "r2SCAN": {"vacuum_step_hafnia_less_silica_eV": -0.708, "slab_gap_eV": 3.532, "highest_filled_state_shares": {"O": 0.93, "Si": 0.0, "Hf": 0.01, "Mg": 0.06}, "lowest_empty_state_shares": {"O": 0.4, "Si": 0.0, "Hf": 0.6, "Mg": 0.01}, "threshold_shift_V": -1.275, "largest_force_left_eV_per_angstrom": 0.151, "dopants": {"Mg": {"effective_coordination_number": 4.21, "oxygen_bond_angstrom": 2.005, "share_of_its_oxygens_on_Si": 0.35, "share_of_its_oxygens_on_Hf": 0.7}}, "Si_O_Si_bridges": 43, "oxygens_on_one_Si": 10, "O_O_bonds": 0}, "structure_from_the_learned_potentials": {"cell_angstrom": [10.5, 10.5, 29.0], "elements": "O Si O O O O O O O O O O O Si Si Si O O Si Si O O O O Si Si O Si Si O Si O Si O O O O Si O Si Si O O O Si O O O O O Si O O O O O O O Si O Si O Si O O Si Si Si Si O O O Hf O O Hf Hf O O O O O O O O O O O O Hf O O O Hf O Hf O O O O O O Hf O Hf O O Hf Hf Hf O O Hf O O O Hf Hf O O O O Hf O Hf Hf O Hf O Hf O Hf O O Hf Hf O O O Hf O O O Hf Mg Mg Mg Mg O Mg Mg Mg O O O O O Mg O Mg O Mg Mg O Mg O O O", "tags": "011001110001000011001101111100011001001110000010100101100001111000110011111211222221112122211112112122211122112122221122112121221122211222111212111111111111111111111111", "positions_angstrom": [[9.02, 7.674, 6.239], [1.274, 9.879, 11.96], [2.774, 5.133, 10.23], [6.569, 7.898, 8.849], [5.704, 0.952, 7.891], [7.155, 9.879, 10.597], [10.201, 9.844, 11.662], [3.181, 3.057, 12.02], [7.184, 9.766, 6.302], [5.627, 4.313, 5.673], [6.888, 3.154, 7.558], [1.266, 4.735, 12.268], [9.786, 10.264, 6.199], [10.114, 6.482, 6.577], [3.222, 9.884, 6.52], [6.782, 3.162, 5.93], [1.58, 8.759, 13.1], [5.242, 7.511, 13.088], [4.653, 4.762, 6.939], [9.652, 3.538, 6.214], [5.71, 6.152, 10.61], [3.604, 7.548, 10.846], [3.261, 10.345, 8.072], [5.914, 2.588, 9.95], [6.539, 4.034, 13.63], [2.406, 6.74, 10.088], [2.79, 1.604, 9.948], [8.307, 6.22, 13.552], [9.175, 4.836, 8.836], [6.327, 1.685, 5.439], [5.993, 0.391, 6.367], [8.695, 7.869, 10.49], [3.235, 1.539, 11.522], [0.166, 2.249, 6.072], [3.303, 5.57, 6.515], [9.598, 5.7, 12.651], [5.41, 5.811, 7.905], [2.508, 6.942, 6.932], [4.762, 1.003, 11.672], [6.046, 1.991, 11.461], [7.696, 8.785, 9.603], [2.224, 7.022, 8.524], [3.272, 8.268, 6.439], [9.987, 6.098, 8.169], [8.67, 9.215, 6.73], [1.891, 0.118, 5.898], [8.154, 7.792, 13.373], [4.352, 3.371, 7.776], [7.544, 1.519, 11.916], [10.084, 5.055, 5.767], [0.534, 0.724, 6.602], [9.924, 4.517, 10.228], [1.067, 7.062, 6.22], [2.138, 0.7, 12.34], [7.053, 5.392, 12.917], [8.748, 9.251, 8.351], [8.274, 3.358, 5.358], [9.363, 3.619, 7.797], [5.638, 2.512, 8.364], [2.809, 2.712, 17.225], [8.657, 2.068, 12.967], [3.831, 5.554, 12.544], [10.217, 4.44, 11.799], [4.597, 10.316, 5.799], [0.81, 0.624, 8.231], [6.348, 6.304, 9.105], [2.804, 4.558, 11.744], [4.737, 6.788, 11.761], [2.168, 0.381, 9.121], [7.698, 5.417, 9.1], [1.725, 9.732, 10.252], [1.021, 7.105, 10.808], [1.387, 5.027, 15.763], [1.143, 0.885, 18.757], [7.229, 9.118, 20.089], [2.045, 0.941, 23.209], [2.048, 9.72, 19.382], [6.042, 6.674, 18.52], [3.794, 7.34, 23.641], [3.794, 10.147, 23.582], [7.293, 10.149, 23.589], [7.296, 2.09, 23.64], [3.795, 4.898, 23.587], [9.082, 2.263, 19.187], [6.849, 0.985, 19.121], [10.481, 6.17, 19.744], [9.035, 4.944, 21.633], [0.098, 8.434, 16.305], [9.044, 7.665, 21.826], [9.044, 0.943, 23.212], [5.543, 10.192, 21.628], [5.526, 9.286, 17.789], [8.391, 5.778, 15.107], [5.402, 10.214, 19.602], [0.78, 3.684, 19.711], [2.045, 6.192, 23.214], [2.09, 0.048, 15.444], [3.612, 6.183, 18.875], [9.034, 10.193, 21.628], [8.546, 6.491, 17.978], [7.293, 4.9, 23.595], [5.544, 4.944, 21.632], [5.546, 0.942, 23.213], [7.9, 3.166, 13.968], [5.333, 5.078, 19.469], [2.46, 8.611, 17.787], [3.794, 2.088, 23.639], [0.296, 3.528, 22.114], [2.442, 2.338, 19.078], [1.783, 5.49, 19.544], [2.042, 4.94, 21.631], [9.944, 0.985, 16.614], [3.797, 8.778, 22.111], [2.046, 2.413, 21.822], [5.545, 7.665, 21.828], [2.042, 10.188, 21.626], [4.302, 7.678, 17.508], [9.239, 4.452, 19.227], [0.292, 10.147, 23.579], [0.296, 7.34, 23.639], [3.708, 0.847, 19.448], [0.234, 9.052, 19.904], [0.295, 8.777, 22.11], [0.382, 3.31, 15.561], [7.295, 3.533, 22.116], [8.857, 0.28, 19.44], [7.296, 7.341, 23.642], [3.796, 3.529, 22.113], [7.15, 1.888, 16.503], [8.97, 2.412, 15.837], [0.296, 2.088, 23.638], [9.043, 6.194, 23.217], [5.547, 2.415, 21.828], [7.274, 4.126, 19.888], [7.198, 5.597, 16.745], [5.546, 6.193, 23.217], [9.045, 2.417, 21.826], [0.294, 4.898, 23.585], [3.861, 8.816, 20.036], [1.801, 8.685, 15.336], [3.692, 3.798, 19.972], [2.045, 7.662, 21.824], [1.148, 5.709, 17.596], [7.294, 8.782, 22.114], [10.42, 8.528, 10.0], [1.314, 1.551, 16.286], [7.441, 8.066, 18.502], [8.376, 9.226, 12.041], [5.904, 6.943, 15.964], [6.829, 0.021, 16.851], [9.237, 9.753, 15.964], [4.435, 3.581, 16.336], [5.754, 3.213, 12.498], [3.564, 7.727, 15.649], [9.785, 2.959, 12.218], [5.772, 4.352, 14.989], [3.288, 4.883, 15.547], [0.821, 6.927, 12.77], [7.399, 9.631, 15.308], [10.368, 7.381, 17.953], [5.746, 4.151, 17.726], [7.173, 2.711, 18.284], [4.428, 6.207, 14.626], [8.483, 9.638, 17.881], [6.505, 8.232, 14.484], [9.235, 1.105, 14.071], [8.568, 4.004, 17.332], [1.16, 6.554, 14.595]]}, "structure_after_r2SCAN": {"cell_angstrom": [10.5, 10.5, 29.0], "elements": "O Si O O O O O O O O O O O Si Si Si O O Si Si O O O O Si Si O Si Si O Si O Si O O O O Si O Si Si O O O Si O O O O O Si O O O O O O O Si O Si O Si O O Si Si Si Si O O O Hf O O Hf Hf O O O O O O O O O O O O Hf O O O Hf O Hf O O O O O O Hf O Hf O O Hf Hf Hf O O Hf O O O Hf Hf O O O O Hf O Hf Hf O Hf O Hf O Hf O O Hf Hf O O O Hf O O O Hf Mg Mg Mg Mg O Mg Mg Mg O O O O O Mg O Mg O Mg Mg O Mg O O O", "tags": "011001110001000011001101111100011001001110000010100101100001111000110011111211222221112122211112112122211122112122221122112121221122211222111212111111111111111111111111", "positions_angstrom": [[9.02, 7.674, 6.239], [1.186, 10.019, 11.925], [2.62, 5.163, 10.245], [6.569, 7.898, 8.849], [5.704, 0.952, 7.891], [7.068, 10.015, 10.469], [10.118, 10.058, 11.613], [3.14, 3.13, 11.99], [7.184, 9.766, 6.302], [5.627, 4.313, 5.673], [6.888, 3.154, 7.558], [1.187, 4.787, 12.337], [9.786, 10.264, 6.199], [10.114, 6.482, 6.577], [3.222, 9.884, 6.52], [6.782, 3.162, 5.93], [1.447, 8.882, 13.045], [5.11, 7.682, 12.923], [4.653, 4.762, 6.939], [9.652, 3.538, 6.214], [5.638, 6.162, 10.564], [3.514, 7.598, 10.757], [3.261, 10.345, 8.072], [5.916, 2.595, 9.954], [6.476, 4.188, 13.568], [2.292, 6.77, 10.083], [2.801, 1.621, 9.919], [8.186, 6.397, 13.442], [9.175, 4.836, 8.836], [6.327, 1.685, 5.439], [5.993, 0.391, 6.367], [8.636, 8.005, 10.534], [3.209, 1.612, 11.504], [0.166, 2.249, 6.072], [3.303, 5.57, 6.515], [9.488, 5.789, 12.592], [5.41, 5.811, 7.905], [2.508, 6.942, 6.932], [4.724, 1.063, 11.709], [6.021, 2.03, 11.482], [7.645, 8.847, 9.586], [2.224, 7.022, 8.524], [3.272, 8.268, 6.439], [9.987, 6.098, 8.169], [8.67, 9.215, 6.73], [1.891, 0.118, 5.898], [8.056, 7.967, 13.229], [4.352, 3.371, 7.776], [7.498, 1.529, 12.008], [10.084, 5.055, 5.767], [0.534, 0.724, 6.602], [9.92, 4.525, 10.23], [1.067, 7.062, 6.22], [2.085, 0.805, 12.311], [6.965, 5.517, 12.797], [8.748, 9.251, 8.351], [8.274, 3.358, 5.358], [9.363, 3.619, 7.797], [5.638, 2.512, 8.364], [2.474, 3.092, 17.008], [8.611, 2.147, 13.036], [3.771, 5.646, 12.481], [10.148, 4.504, 11.817], [4.597, 10.316, 5.799], [0.81, 0.624, 8.231], [6.348, 6.304, 9.105], [2.713, 4.628, 11.765], [4.651, 6.856, 11.654], [2.168, 0.381, 9.121], [7.698, 5.417, 9.1], [1.68, 9.779, 10.26], [0.91, 7.184, 10.775], [1.241, 5.125, 15.586], [0.772, 1.353, 18.554], [6.662, 9.298, 19.847], [1.714, 1.419, 22.949], [1.786, 10.173, 19.149], [5.768, 7.047, 18.206], [3.463, 7.818, 23.38], [3.463, 10.625, 23.321], [6.962, 10.627, 23.329], [6.965, 2.568, 23.379], [3.464, 5.376, 23.326], [8.86, 2.803, 18.819], [6.757, 1.311, 18.994], [10.264, 6.755, 19.455], [8.704, 5.422, 21.373], [-0.285, 8.718, 16.008], [8.712, 8.143, 21.565], [8.713, 1.422, 22.951], [5.212, 10.67, 21.368], [5.054, 9.82, 17.458], [8.203, 6.034, 15.004], [5.23, 10.642, 19.334], [0.442, 4.167, 19.546], [1.714, 6.67, 22.953], [1.744, 0.305, 15.317], [3.331, 6.641, 18.723], [8.702, 10.671, 21.367], [8.292, 6.686, 17.836], [6.961, 5.378, 23.334], [5.212, 5.422, 21.372], [5.215, 1.42, 22.953], [7.837, 3.315, 13.952], [5.017, 5.503, 19.245], [2.054, 8.96, 17.567], [3.463, 2.566, 23.379], [-0.036, 4.006, 21.853], [2.127, 2.785, 18.885], [1.49, 5.956, 19.339], [1.711, 5.418, 21.371], [9.567, 1.208, 16.742], [3.465, 9.256, 21.85], [1.714, 2.891, 21.562], [5.214, 8.143, 21.568], [1.711, 10.666, 21.366], [3.993, 8.124, 17.385], [8.922, 4.908, 18.998], [-0.039, 10.626, 23.319], [-0.036, 7.818, 23.379], [3.367, 1.276, 19.184], [-0.112, 9.679, 19.622], [-0.036, 9.255, 21.849], [0.075, 3.492, 15.464], [6.964, 4.011, 21.856], [8.996, 0.761, 18.784], [6.965, 7.82, 23.382], [3.464, 4.007, 21.853], [6.813, 2.155, 16.386], [8.658, 2.751, 15.912], [-0.035, 2.567, 23.378], [8.712, 6.672, 22.956], [5.216, 2.894, 21.567], [6.953, 4.55, 19.661], [6.829, 5.892, 16.524], [5.214, 6.671, 22.957], [8.714, 2.895, 21.565], [-0.038, 5.376, 23.324], [3.552, 9.258, 19.75], [1.517, 8.93, 15.268], [3.367, 4.243, 19.711], [1.713, 8.14, 21.564], [0.909, 5.904, 17.36], [6.963, 9.26, 21.853], [10.336, 8.658, 9.979], [0.987, 1.797, 16.186], [7.322, 8.296, 18.426], [8.259, 9.5, 11.998], [5.69, 7.269, 15.658], [6.502, 0.249, 16.5], [8.93, 10.102, 15.616], [4.228, 3.776, 16.126], [5.724, 3.287, 12.478], [3.257, 7.911, 15.564], [9.709, 3.024, 12.236], [5.728, 4.549, 14.928], [3.126, 5.007, 15.172], [0.625, 7.088, 12.724], [7.112, 10.03, 14.874], [10.093, 7.534, 17.532], [5.394, 4.479, 17.556], [6.835, 3.059, 18.185], [4.194, 6.513, 14.479], [8.099, 9.877, 17.585], [6.351, 8.472, 14.226], [9.193, 1.225, 14.17], [8.168, 4.352, 17.094], [0.899, 6.713, 14.552]]}, "run_times": ["melt and quench of 2 cells with the learned potential PET-MAD, 64 runs (168 atoms): 2,048 to 5,435 s each on 4 vCPUs (AMD EPYC, Intel Xeon).", "r²SCAN relaxation, 128 runs (168 atoms): 111 to 1,016 s each on 16 vCPUs (AMD EPYC, Intel Xeon).", "HSE06 single point, 4 runs (168 atoms): 385 to 671 s each on 16 vCPUs (AMD EPYC, Intel Xeon)."]}